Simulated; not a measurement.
{"material": "amorphous Si₀.₉Hf₀.₁O₂ on Si", "family": "amorphous insulators on silicon, germanium and other cubic channels", "design": {"channel": "Si", "host": "Si", "guest": "Hf", "share": 0.1, "nitrogen": 0}, "what": "one cell of amorphous Si₀.₉Hf₀.₁O₂", "formula": "Hf4O76Si34", "method": "Quenched from the melt with the learned potential PET-MAD, which also gave the vibrations, and relaxed with its cell in r²SCAN (our DFT code). The gap with vibrations is from one snapshot, so its difference from the gap at rest is noisy. A gap is at Γ. It passes over one filled level for every 20 anions, and up to as many empty ones that are spread over fewer than ten atoms. The optical permittivity is from r²SCAN in VASP.", "check_against_measurements": {"summary": "This method failed its check, against internal photoemission from one group on 12 channels and photoemission from seven groups on silicon. Between channels, a change in the insulator's conduction edge over the channel's valence edge was 0.68 eV off (root mean square), where 0.5 was allowed and predicting no change gives 0.70. A change of insulator was 0.69 eV off for electrons, against 0.64, and 0.87 for holes, against 0.92. Without silica, both were about twice as far off as predicting no change. Against internal photoemission, the conduction edges of insulators other than silica lay 0.5 eV too low on silicon, on average, and 0.5 eV too high on germanium. Barriers for holes were 0.7 eV too high on average, and Al₂O₃'s and HfO₂'s on silicon 0.9 to 2.3 eV too high. Nine of the alloy channels weren't compared, SiGe among them. The channel's gap, which the barrier for electrons subtracts, is unchecked, as are the density, the permittivity and the bonds.", "properties": {}}, "caveats": ["By our own rule, a cell is partly crystallised if its cations' strongest Bragg peak is over half a perfect crystal's. Glassy ones have 0.15 to 0.4 of it, and some lie between.", "The hybrid's gaps of these glasses can miss those of real films by about 2 eV either way. Silica's is 9.9 eV against a measured 8.9 (Afanas'ev and Stesmans, 2000)."], "quench_ps": 13.8, "partly_crystallised": false, "density_g_cm3": 2.73, "optical_permittivity_zz": 2.255, "gap_ev": {"r2scan": 5.894, "hse06": 7.043, "dielectric_dependent_pbe0": 9.823, "dielectric_dependent_pbe0_with_vibrations": 8.856}, "cations": {"Hf": {"anions_around": 5.0, "median_bond_angstrom": 1.981}, "Si": {"anions_around": 3.971, "median_bond_angstrom": 1.62}}, "largest_force_left_ev_angstrom": 0.055, "structure_from_learned_potential": {"lattice_angstrom": [[12.041, 0.0, 0.0], [0.0, 12.041, 0.0], [0.0, 0.0, 12.041]], "sites_fractional": [["Si", 0.9343, 0.3555, 0.5083], ["O", 0.4806, 0.4399, 0.0685], ["O", 0.2533, 0.2541, 0.1491], ["O", 0.2921, 0.3488, 0.3535], ["O", 0.3474, 0.2487, 0.5407], ["O", 0.9184, 0.8636, 0.4956], ["Si", 0.9285, 0.3766, 0.262], ["Hf", 0.3519, 0.5157, 0.9836], ["O", 0.4258, 0.4417, 0.4983], ["Si", 0.6851, 0.0301, 0.4302], ["O", 0.15, 0.5704, 0.695], ["O", 0.9747, 0.1553, 0.8943], ["Si", 0.1016, 0.1094, 0.9108], ["O", 0.3412, 0.845, 0.0969], ["O", 0.1371, 0.0959, 0.0382], ["O", 0.71, 0.4991, 0.788], ["O", 0.5381, 0.5252, 0.6613], ["Si", 0.3652, 0.8067, 0.9725], ["O", 0.8142, 0.3097, 0.5451], ["O", 0.2856, 0.7251, 0.4318], ["Si", 0.5342, 0.4284, 0.5712], ["Si", 0.8568, 0.2014, 0.849], ["O", 0.5016, 0.8982, 0.7465], ["O", 0.826, 0.7077, 0.7758], ["Si", 0.5855, 0.5508, 0.7837], ["Si", 0.0935, 0.688, 0.7259], ["O", 0.0498, 0.3925, 0.2156], ["O", 0.97, 0.077, 0.3843], ["O", 0.1759, 0.79, 0.75], ["O", 0.2617, 0.5084, 0.1085], ["O", 0.3366, 0.9348, 0.5037], ["O", 0.621, 0.1384, 0.4701], ["O", 0.2638, 0.4092, 0.8986], ["O", 0.9961, 0.4432, 0.5914], ["Si", 0.2207, 0.9746, 0.557], ["Si", 0.4186, 0.2311, 0.6515], ["O", 0.6384, 0.457, 0.485], ["O", 0.9133, 0.421, 0.39], ["O", 0.5625, 0.2663, 0.9498], ["Si", 0.1856, 0.6946, 0.3411], ["Si", 0.2372, 0.3123, 0.8123], ["O", 0.5152, 0.4756, 0.8724], ["Si", 0.2931, 0.8881, 0.2137], ["O", 0.7547, 0.151, 0.9242], ["O", 0.5452, 0.0677, 0.8784], ["O", 0.6689, 0.682, 0.4505], ["Si", 0.6223, 0.1452, 0.9566], ["Hf", 0.2106, 0.4103, 0.2248], ["O", 0.1725, 0.0874, 0.4982], ["O", 0.0934, 0.1537, 0.2395], ["Hf", 0.7506, 0.0118, 0.1501], ["Si", 0.8012, 0.736, 0.0964], ["Si", 0.0334, 0.7912, 0.5093], ["Si", 0.666, 0.5596, 0.4103], ["O", 0.1928, 0.5687, 0.3045], ["Si", 0.7807, 0.5637, 0.1866], ["O", 0.6888, 0.8561, 0.8388], ["O", 0.3583, 0.2956, 0.7506], ["Si", 0.0421, 0.1209, 0.4905], ["Si", 0.6142, 0.7931, 0.5141], ["Si", 0.2063, 0.9129, 0.7967], ["O", 0.5459, 0.3007, 0.6252], ["Si", 0.374, 0.8259, 0.4342], ["O", 0.906, 0.0548, 0.1667], ["O", 0.7909, 0.0434, 0.521], ["O", 0.893, 0.2465, 0.2608], ["O", 0.2409, 0.9864, 0.6891], ["O", 0.6973, 0.4254, 0.9898], ["O", 0.6284, 0.0925, 0.0786], ["O", 0.4993, 0.8242, 0.9535], ["O", 0.6407, 0.9052, 0.4498], ["O", 0.8802, 0.7476, 0.9883], ["O", 0.716, 0.6265, 0.0838], ["O", 0.8523, 0.337, 0.8627], ["O", 0.859, 0.6742, 0.2068], ["O", 0.8737, 0.5434, 0.9199], ["Si", 0.7638, 0.8183, 0.7332], ["O", 0.2593, 0.0192, 0.2006], ["O", 0.5651, 0.6812, 0.8036], ["Si", 0.1235, 0.451, 0.6377], ["O", 0.3411, 0.6771, 0.948], ["O", 0.7186, 0.0333, 0.3032], ["O", 0.0142, 0.719, 0.6216], ["O", 0.8485, 0.9142, 0.6952], ["O", 0.0245, 0.254, 0.4956], ["O", 0.1085, 0.9859, 0.8544], ["O", 0.8309, 0.1763, 0.7222], ["O", 0.1307, 0.8793, 0.5319], ["O", 0.6452, 0.0631, 0.6892], ["O", 0.6876, 0.5382, 0.2854], ["O", 0.6792, 0.7878, 0.6307], ["O", 0.1415, 0.3535, 0.7273], ["Si", 0.901, 0.6687, 0.8811], ["Si", 0.5602, 0.8137, 0.8366], ["O", 0.0652, 0.716, 0.4048], ["O", 0.303, 0.8913, 0.8872], ["O", 0.4397, 0.1049, 0.6841], ["O", 0.4834, 0.7745, 0.4997], ["Si", 0.9653, 0.1312, 0.2594], ["O", 0.7447, 0.8522, 0.1216], ["Si", 0.196, 0.1341, 0.1544], ["Si", 0.5326, 0.031, 0.7495], ["Si", 0.7857, 0.4481, 0.89], ["Hf", 0.7149, 0.1883, 0.6041], ["O", 0.1918, 0.1944, 0.8565], ["O", 0.3924, 0.8709, 0.3076], ["O", 0.8443, 0.4482, 0.1818], ["O", 0.9879, 0.0539, 0.596], ["Si", 0.8891, 0.9663, 0.5782], ["O", 0.213, 0.431, 0.5404], ["O", 0.1959, 0.7998, 0.2512], ["Si", 0.566, 0.3968, 0.9783], ["Si", 0.3129, 0.366, 0.4801], ["O", 0.0269, 0.6736, 0.8416]]}, "structure_after_r2scan": {"lattice_angstrom": [[12.249, 0.227, -0.368], [0.227, 11.649, 0.19], [-0.368, 0.19, 12.317]], "sites_fractional": [["Si", 0.9189, 0.3649, 0.5123], ["O", 0.4942, 0.4078, 0.0501], ["O", 0.2365, 0.2583, 0.1535], ["O", 0.2826, 0.3562, 0.3589], ["O", 0.3336, 0.2591, 0.5486], ["O", 0.9166, 0.8653, 0.4967], ["Si", 0.9288, 0.3772, 0.2684], ["Hf", 0.3578, 0.498, 0.9913], ["O", 0.3908, 0.466, 0.5143], ["Si", 0.6755, 0.036, 0.4293], ["O", 0.1498, 0.5608, 0.6994], ["O", 0.987, 0.1545, 0.8703], ["Si", 0.1107, 0.1077, 0.9051], ["O", 0.3603, 0.8317, 0.1064], ["O", 0.1294, 0.1009, 0.035], ["O", 0.7095, 0.5032, 0.786], ["O", 0.5421, 0.5404, 0.651], ["Si", 0.3855, 0.7982, 0.9839], ["O", 0.7955, 0.3343, 0.5387], ["O", 0.2825, 0.7251, 0.4322], ["Si", 0.5122, 0.4468, 0.5641], ["Si", 0.863, 0.1944, 0.8325], ["O", 0.5033, 0.9024, 0.746], ["O", 0.8314, 0.7027, 0.7778], ["Si", 0.5843, 0.5539, 0.7765], ["Si", 0.0949, 0.6819, 0.7317], ["O", 0.0434, 0.4007, 0.2216], ["O", 0.9854, 0.0703, 0.3968], ["O", 0.1807, 0.7778, 0.7632], ["O", 0.2825, 0.5014, 0.118], ["O", 0.3296, 0.9367, 0.5035], ["O", 0.6179, 0.155, 0.4579], ["O", 0.2569, 0.4088, 0.9001], ["O", 0.9814, 0.4505, 0.5969], ["Si", 0.2233, 0.972, 0.568], ["Si", 0.4125, 0.2455, 0.6563], ["O", 0.5939, 0.469, 0.4625], ["O", 0.9126, 0.4255, 0.3902], ["O", 0.5902, 0.2633, 0.9084], ["Si", 0.1819, 0.7037, 0.3397], ["Si", 0.2389, 0.3118, 0.8124], ["O", 0.5177, 0.4745, 0.859], ["Si", 0.3023, 0.8836, 0.2107], ["O", 0.7748, 0.1278, 0.9039], ["O", 0.5667, 0.0548, 0.8759], ["O", 0.6649, 0.6893, 0.4489], ["Si", 0.6491, 0.1385, 0.9392], ["Hf", 0.2032, 0.4168, 0.2255], ["O", 0.1681, 0.0964, 0.5268], ["O", 0.0978, 0.1307, 0.2399], ["Hf", 0.7544, 0.0101, 0.1626], ["Si", 0.8101, 0.7339, 0.0882], ["Si", 0.0358, 0.7949, 0.5109], ["Si", 0.651, 0.5682, 0.4016], ["O", 0.1844, 0.5772, 0.2973], ["Si", 0.7766, 0.5657, 0.1883], ["O", 0.6921, 0.8521, 0.8375], ["O", 0.3568, 0.3087, 0.7539], ["Si", 0.0371, 0.1195, 0.5097], ["Si", 0.6074, 0.7934, 0.5197], ["Si", 0.2171, 0.9023, 0.8039], ["O", 0.5317, 0.3139, 0.6207], ["Si", 0.3696, 0.8254, 0.4385], ["O", 0.9066, 0.0407, 0.1901], ["O", 0.7859, 0.0499, 0.5166], ["O", 0.9052, 0.2416, 0.2706], ["O", 0.255, 0.9703, 0.6968], ["O", 0.7032, 0.4253, 0.9836], ["O", 0.6574, 0.1103, 0.0679], ["O", 0.5129, 0.8241, 0.9578], ["O", 0.6234, 0.9171, 0.4663], ["O", 0.8899, 0.7394, 0.9882], ["O", 0.7187, 0.6303, 0.0779], ["O", 0.8487, 0.33, 0.8573], ["O", 0.8631, 0.6699, 0.2037], ["O", 0.8804, 0.5331, 0.9219], ["Si", 0.7599, 0.8142, 0.734], ["O", 0.2716, 0.0187, 0.186], ["O", 0.5616, 0.6847, 0.8042], ["Si", 0.1112, 0.448, 0.6357], ["O", 0.3667, 0.665, 0.9622], ["O", 0.7044, 0.021, 0.3067], ["O", 0.0202, 0.7199, 0.6223], ["O", 0.8376, 0.9114, 0.6898], ["O", 0.0031, 0.2533, 0.5131], ["O", 0.1221, 0.9804, 0.8547], ["O", 0.8297, 0.1809, 0.7067], ["O", 0.1321, 0.8803, 0.5397], ["O", 0.6375, 0.0767, 0.6803], ["O", 0.6868, 0.554, 0.2841], ["O", 0.6744, 0.7784, 0.6352], ["O", 0.1407, 0.3422, 0.7209], ["Si", 0.9091, 0.6611, 0.8833], ["Si", 0.5642, 0.8168, 0.8408], ["O", 0.0678, 0.7298, 0.4033], ["O", 0.3136, 0.8817, 0.8971], ["O", 0.4356, 0.1149, 0.6932], ["O", 0.4796, 0.7692, 0.5059], ["Si", 0.9754, 0.1202, 0.2718], ["O", 0.7551, 0.8567, 0.1067], ["Si", 0.1904, 0.1319, 0.1513], ["Si", 0.5376, 0.0364, 0.7474], ["Si", 0.7874, 0.4457, 0.888], ["Hf", 0.7065, 0.201, 0.5946], ["O", 0.2059, 0.1878, 0.8603], ["O", 0.3932, 0.8679, 0.3152], ["O", 0.832, 0.4406, 0.1879], ["O", 0.9827, 0.0461, 0.6063], ["Si", 0.8826, 0.9646, 0.5795], ["O", 0.1818, 0.4331, 0.53], ["O", 0.1994, 0.8069, 0.2461], ["Si", 0.5779, 0.3889, 0.9581], ["Si", 0.2916, 0.3783, 0.484], ["O", 0.0303, 0.6637, 0.8418]]}, "run_times": ["r²SCAN and HSE06 on the channel's crystal in our DFT code (8 atoms): 26 s on 16 vCPUs (Intel Xeon).", "melt, quench and vibrations of the glass with PET-MAD, 6 runs (114 atoms): 2,569 to 2,647 s each on 4 vCPUs (AMD EPYC).", "r²SCAN relaxation of the glass in our DFT code, 6 runs (114 atoms): 123 to 323 s each on 16 vCPUs (AMD EPYC, Intel Xeon).", "levels of the glass in our DFT code, once with HSE06 and twice with dielectric-dependent PBE0, 6 runs (114 atoms): 223 to 369 s each on 16 vCPUs (AMD EPYC, Intel Xeon).", "melt and quench of the insulator on the channel with PET-MAD, 10 runs (230 atoms): 730 to 1,967 s each on 16 vCPUs (AMD EPYC, Intel Xeon).", "r²SCAN relaxation of the stack in our DFT code, 10 runs (230 atoms): 109 to 243 s each on 16 vCPUs (AMD EPYC, Intel Xeon)."]}